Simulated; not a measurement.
{"material": "amorphous Hf₄₈Nb₂₂La₂₀Ti₁₀ oxide", "nominal_atomic_percent": {"Hf": 15.95, "La": 6.64, "Nb": 7.31, "O": 66.78, "Ti": 3.32}, "how_its_cells_were_made": "The learned potential PET-MAD-S 1.6 cooled 6 melts of about 100 atoms (starting temperature 3900 to 4500 K) at 87 to 99 K/ps, with its pressure corrected to DFT's, to 45% of their starting temperature, and then to 300 K in a few ps. VASP, in r²SCAN+rVV10 without spin, then relaxed each glass's atoms and volume at 0 K. Springs kept the hot anions from pairing. So fast a quench leaves more disorder than a real glass has, and the composition may really crystallise or unmix.", "cell": "Number 5 of 6. One cell's values scatter about the glass's.", "atoms_in_the_cell": {"Hf": 16, "La": 6, "Nb": 8, "O": 67, "Ti": 3}, "structure": {"method": "A learned potential's quench, last relaxed in r²SCAN+rVV10 by our DFT code.", "cubic_cell_side_angstrom": 10.874, "positions_angstrom": {"Hf": [[6.12, 4.52, 8.03], [8.77, 2.71, 8.46], [6.44, 9.35, 0.22], [6.64, 7.69, 8.2], [8.29, 1.04, 1.47], [9.9, 8.58, 6.11], [5.84, 1.52, 9.4], [2.43, 6.81, 6.18], [6.5, 6.12, 0.36], [10.72, 0.6, 10.41], [10.83, 5.7, 7.94], [7.94, 5.43, 5.5], [8.37, 10.34, 8.34], [2.62, 2.21, 10.13], [5.52, 0.2, 2.92], [3.62, 6.64, 9.63]], "La": [[0.49, 4.35, 4.73], [4.66, 6.8, 3.61], [8.1, 7.89, 2.97], [2.33, 9.72, 8.46], [7.67, 1.59, 5.37], [10.29, 4.31, 0.44]], "Nb": [[3.42, 2.03, 7.19], [4.38, 3.48, 1.63], [9.83, 8.23, 10.6], [2.77, 9.61, 1.17], [2.63, 1.54, 4.26], [7.74, 4.15, 2.79], [4.61, 9.68, 5.47], [0.28, 0.94, 6.73]], "O": [[4.64, 9.98, 1.26], [3.78, 5.76, 5.38], [9.02, 10.42, 6.36], [2.88, 8.54, 10.57], [5.41, 7.73, 9.9], [9.25, 4.92, 3.83], [6.89, 6.01, 3.7], [1.29, 9.48, 2.4], [1.65, 2.23, 6.07], [7.08, 3.71, 4.5], [4.21, 1.95, 2.65], [6.55, 9.76, 9.04], [5.57, 9.06, 3.89], [9.02, 1.91, 10.54], [0.32, 9.43, 9.89], [2.64, 7.44, 2.1], [1.08, 6.79, 4.49], [7.05, 5.89, 9.28], [2.72, 3.22, 8.46], [10.24, 7.9, 1.53], [7.74, 3.78, 6.97], [10.33, 8.9, 4.04], [0.8, 0.53, 4.59], [3.94, 0.86, 8.94], [10.28, 0.27, 1.48], [9.81, 2.29, 6.4], [10.24, 6.66, 9.77], [6.14, 4.29, 1.55], [0.78, 5.68, 2.12], [9.93, 0.87, 8.46], [0.61, 9.97, 6.75], [8.49, 7.45, 5.26], [3.25, 8.43, 5.15], [6.84, 1.79, 2.71], [2.14, 0.23, 0.18], [1.89, 5.89, 10.42], [8.26, 5.55, 1.35], [5.76, 0.41, 4.92], [3.88, 2.48, 5.31], [9.04, 0.54, 3.61], [0.38, 7.52, 7.15], [5.18, 2.68, 7.58], [8.89, 10.12, 10.34], [2.6, 3.68, 0.76], [6.6, 0.64, 0.14], [7.92, 7.89, 10.8], [5.56, 8.81, 6.79], [1.47, 5.1, 6.84], [4.61, 2.59, 10.74], [3.06, 7.6, 7.93], [8.57, 8.33, 7.93], [3.47, 10.74, 3.6], [9.74, 5.34, 6.41], [0.69, 2.39, 10.62], [1.65, 2.73, 3.33], [3.57, 4.8, 2.72], [7.3, 10.07, 2.01], [4.38, 5.75, 0.49], [4.4, 5.3, 8.51], [6.98, 3.25, 9.45], [6.12, 7.65, 1.58], [6.53, 6.17, 6.8], [9.04, 2.98, 2.04], [10.05, 4.11, 8.99], [7.34, 1.15, 7.93], [1.47, 1.05, 8.3], [3.45, 0.11, 6.45]], "Ti": [[10.62, 10.62, 3.32], [2.44, 5.59, 1.26], [0.88, 7.57, 2.86]]}}, "density": {"method": "The volume that VASP's r²SCAN+rVV10 gave after the learned potential's quench.", "known_error": "It was 4% from the measured density (root mean square) in 45 oxide glasses and dense films.", "g_per_cm3": 7.29}, "thermal_conductivity": {"method": "Calculated by the harmonic theory of Allen and Feldman, in r²SCAN+rVV10 without spin, by our plane-wave PAW DFT code. That relaxed the cell's atoms again at its volume, to 0.003 eV/Å, and found its force constants by perturbation theory, at 500 eV and Γ. They were interpolated to 4×4×4 wavevectors, with the long-ranged forces of the Born charges. A mode's diffusivity sums its couplings to the others by the heat flux, and we gave that sum's delta function a Gaussian's standard deviation of 1.1 meV, which is four spacings of the lower half of the modes. The modes have Bose–Einstein statistics, and the structure is frozen at every temperature. Anharmonicity, the long free paths of sound waves, any electrons' heat and a film's interfaces are left out.", "known_error": "It usually reads low, and it failed its check on films. For about 55 bulk oxide glasses at room temperature, it gave a median 0.8 of the measured value, and 0.65 to 1.1 for eight in ten. About a quarter of those were measured as diffusivities, which we multiplied by our own heat capacities. For 19 oxide and nitride films the median was 0.8 too, but that range was 0.5 to 1.6, and it predicted the changes between one laboratory's films no better than assuming none. In–Zn and In–Ga–Zn oxides read 0.45 to 0.75, and no oxide of Hf or Zr could be checked. Other temperatures are nearly unchecked, and the cold values can be much lower still, as Si₃N₄'s was at 100 K.", "at_300_k_w_per_m_k": 0.791, "along_x_y_and_z_at_300_k_w_per_m_k": [0.767, 0.806, 0.801], "by_temperature_w_per_m_k": {"100 K": 0.394, "150 K": 0.539, "200 K": 0.65, "250 K": 0.732, "300 K": 0.791, "400 K": 0.866, "500 K": 0.908, "600 K": 0.933}}, "dielectric_response": {"method": "Perturbation theory in r²SCAN+rVV10 by our DFT code, on a shifted 2×2×2 mesh, with the ions' part from the harmonic modes at Γ. One soft mode can dominate that part in a cell.", "known_error": "These weren't themselves checked against measurements. In 356 oxide cells both constants were a median 2% above those of a method in VASP, whose static constant erred by about 25% against measured oxides. That one was 1.6 to 1.8 times too high for five of nine films with much La or Zr, and only 0.4 to 0.6 of the four highest measured constants, those of Nb₂O₅, SrTa₂O₆, LaLuO₃ and a bismuth borate.", "electronic_dielectric_constant": 4.59, "static_dielectric_constant": 21.6, "mean_born_charges_e": {"Hf": 5.04, "La": 4.39, "Nb": 5.63, "O": -2.48, "Ti": 4.75}}, "run_times": ["r²SCAN+rVV10 relaxation, perturbation theory with a field and Allen–Feldman sums in our DFT code (100 atoms): 736 s on 16 vCPUs (AMD EPYC)."]}